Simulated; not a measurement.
{"formula": "C4H11ClSi", "space_group": "Pna2_1", "property": "refractive index and optical absorption", "method": {"name": "r²SCAN+rVV10 by independent particles, moved to HSE06's gap, without excitons, local fields, phonons or spin–orbit coupling", "program": "dft", "known_error": "In our tests on three crystals of molecules or rare-gas atoms the refractive index was 6 to 9% too high, partly because their relaxed cells are denser than the measured ones."}, "notes": ["The onsets rest on HSE06's gap, which is too narrow in such crystals, and leave out excitons, which lower a real edge and so take back much of that error, or reverse it. In our two tests, that gap lay 0.3 and 0.4 eV above the measured edge of absorption.", "Coordinates of k are in the reciprocal axes of the conventional cell.", "The remaining notes are on the crystal's structure and ground state.", "In a crystal of molecules, the gap in r²SCAN+rVV10 was typically 35 to 45% narrower than by G₀W₀ in our tests."], "values": {"refractive_index_at_long_wavelengths": 1.58, "electronic_permittivity": 2.49, "refractive_index_at_589_nm": 1.59, "refractive_index_at_589_nm_by_polarisation": {"along a": 1.57, "along b": 1.57, "along c": 1.64}, "birefringence_at_long_wavelengths": 0.071, "birefringence_at_589_nm": 0.075, "abbe_number": 56, "onset_of_direct_absorption_at_1_per_μm_eV": 6.88, "onset_above_band_gap_eV": 0.06, "onset_of_direct_absorption_at_10_per_μm_eV": 7.01, "direct_absorption_at_589_nm_per_μm": 0, "efficiency_of_an_ideal_solar_cell_0.5_μm_thick_by_direct_absorption_percent": 0.0}, "structure": {"cell": {"a": 13.59, "b": 6.199, "c": 8.175}, "sites": [["Si", "4a", 0.1462, 0.1629, -0.0019], ["C", "4a", 0.0525, 0.2926, 0.1383], ["C", "4a", 0.1014, 0.2252, 0.7871], ["C", "4a", 0.15, 0.867, 0.0392], ["C", "4a", 0.2296, 0.7812, 0.5347], ["H", "4a", 0.0184, 0.7897, 0.6332], ["H", "4a", 0.0254, 0.1715, 0.7703], ["H", "4a", 0.0406, 0.4623, 0.1097], ["H", "4a", 0.08, 0.791, 0.0082], ["H", "4a", 0.1037, 0.3991, 0.7646], ["H", "4a", 0.1466, 0.1469, 0.694], ["H", "4a", 0.1664, 0.834, 0.1678], ["H", "4a", 0.1745, 0.6938, 0.4632], ["H", "4a", 0.2078, 0.7922, 0.9656], ["H", "4a", 0.2092, 0.768, 0.6637], ["H", "4a", 0.2262, 0.951, 0.4996], ["Cl", "4a", 0.0916, 0.2834, 0.35]], "relaxed_in": "r²SCAN+rVV10", "starting_structure": "a measured one from the Crystallography Open Database"}, "ground_state": {"method": "r²SCAN+rVV10", "program": "dft", "energy_above_hull_meV_per_atom": 101, "magnetic_order": "none"}, "notes_on_the_results": {"notes": ["Every transition is moved up by 1.08 eV, which makes the least direct gap 6.86 eV, as in HSE06. The band gap in HSE06 is 6.82 eV, and without phonons nothing is absorbed between the two.", "The transition across r²SCAN+rVV10's least direct gap, at a point near k = (0, 0, 0.45), is weak: its Kane energy 2|p|²/m is 0.52 eV, as a mean over polarisations (0.22 along a, 0.00 along b and 1.3 along c). Several states lie at each end, and the Kane energy is summed over those at one end. The first transition at that point whose mean Kane energy is 1 eV or more lies 0.22 eV higher.", "Some polarisation reaches 1 per μm at 6.86 eV, and at 6.96 eV all of them do, a spread of 0.10 eV. By axis, it is first reached at 6.91 eV along a, 6.96 eV along b and 6.86 eV along c.", "Up to 14 eV, the mean ε₂, smoothed, has peaks of 0.55 at 7.1 eV, 1.0 at 7.9 eV, 3.5 at 10.2 eV and 4.8 at 11.3 eV.", "The remaining notes are on the crystal's structure and ground state.", "Its volume ends 7% smaller than in the measured structure from which it began. The calculation leaves out thermal and zero-point expansion."]}, "run_times": {"this_property": ["HSE06 single point with band energies (68 atoms, 8 k-points, bands at 1 k-point): 2.5 min on 16 vCPUs (Intel Xeon).", "r²SCAN+rVV10 single point with independent-particle optics, 2 runs (68 atoms, 24 k-points): 47 s (1 k-point for the optics, 120 empty bands) and 6.5 min (176 empty bands) on 16 vCPUs.", "Together these used 2.6 vCPU-hours."]}}